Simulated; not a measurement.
{"material": "amorphous Ge₁₄Sb₁₄Se₇₂", "family": "selector and phase-change alloys", "design": {"base": "Se", "second": "Ge", "second_percent": 14, "third": "Sb", "third_percent": 14, "fourth": null, "fourth_percent": 0}, "nominal_atomic_percent": {"Ge": 14.0, "Sb": 14.0, "Se": 72.0}, "method": "One cell of this glass, which learned potentials quenched from the melt and DFT then relaxed. One cell's values scatter about the glass's. The melts were cooled under a load, which was chosen to bring six trial glasses near their measured densities. So fast a quench leaves more disorder than a real glass has, and the composition may really crystallise or unmix. VASP then calculated the cells in r²SCAN+rVV10 at one k-point, without spin. A cell counts as relaxed if no force is over 0.15 eV/Å. A learned potential proposes how the ions follow a strain or a field, and directions in which it slides are pinned. That can leave one cell's modulus a fifth too high. The moduli are Voigt's averages, an upper bound. Neighbours are counted within 0.4 Å of the sum of their covalent radii but not across four-membered rings, and their means are over the atoms. The mean bond length averages each kind of bond's median. The formation energy is from the elements' crystals and molecules, whose runs had their own cutoff and k-meshes, with no correction. The electrons' responses are plain r²SCAN's. The spectrum is of independent electrons on a finer mesh, with the empty bands raised by HSE06's shift. Tauc's line is fitted where α is 100,000 to 400,000 per cm. The index is at 1550 nm, from that spectrum alone. The index leaves out the defects' absorption, below the Tauc gap or under 0.25 eV in r²SCAN. A nearly gapless cell's index can be a fifth from the others'.", "check_against_measurements": {"summary": "Against measurements on chalcogenide films and glasses, this method's mean error, and its root-mean-square error in a change, were: density 3% low and 4% (32 cases, and 1 with no value); Young's modulus 14% low and 20% (32 cases); index 7% high and 11% (18 cases); dielectric constant κ 4% high and 24% (8 cases, and 2 with no value); Tauc gap 22% low and 29% (27 cases). Over amorphous materials of all sorts, they were 1% high and 2% for 50 bond lengths, and 1% high and 13% for 53 coordination numbers. Between like materials the Tauc gap did no better than predicting no change. There were too few cases to judge dielectric constant κ. No formation energy or thermal conductivity was compared.", "properties": {"density": {"bar": "met", "least_change_taken_as_resolved": "10%"}, "Young's modulus": {"bar": "missed, with an error in a change of 20%, against a bar of 13% and 44% for predicting no change", "least_change_taken_as_resolved": "22%"}, "refractive index": {"bar": "missed, with an error in a change of 11%, against a bar of 3.5% and 22% for predicting no change", "least_change_taken_as_resolved": "13%"}, "mean bond length": {"bar": "missed, with an error in a change of 2.7% among films, against a bar of 2% and 22% for predicting no change", "least_change_taken_as_resolved": "4%"}, "mean coordination number": {"bar": "missed, with an error in a change of 13% (15% among films), against a bar of 10% and 69% for predicting no change", "least_change_taken_as_resolved": "17%"}}, "failed": {"Tauc gap, between like materials": "an error in a change of 29%, against a bar of 9% and 24% for predicting no change"}}, "atoms_in_the_cell": {"Ge": 14, "Sb": 14, "Se": 72}, "density_g_per_cm3": 4.502, "youngs_modulus_gpa": 14.887, "mean_coordination": 2.44, "mean_bond_length_angstrom": 2.465, "formation_energy_ev_per_atom": -0.134, "static_dielectric_constant": 11.471, "refractive_index": 2.715, "tauc_gap_ev": 1.604, "bulk_modulus_gpa": 11.462, "shear_modulus_gpa": 5.799, "electronic_dielectric_constant": 7.153, "hse06_gap_between_levels_at_gamma_ev": 1.587, "failures": [], "structure_from_the_learned_potential": {"cubic_cell_side_angstrom": 14.411, "positions_angstrom": {"Ge": [[8.286, 5.625, 13.627], [6.368, 8.464, 13.707], [3.656, 0.382, 4.034], [3.034, 2.561, 10.912], [1.355, 2.402, 2.331], [10.137, 13.614, 10.881], [1.345, 6.686, 9.826], [8.914, 3.232, 6.44], [5.998, 1.384, 6.643], [1.12, 8.096, 0.806], [1.392, 10.64, 3.333], [13.7, 7.239, 12.076], [6.273, 9.345, 8.74], [12.317, 3.598, 1.679]], "Sb": [[9.113, 11.16, 7.638], [3.637, 9.848, 6.419], [0.839, 3.136, 13.313], [9.356, 11.266, 3.278], [12.026, 5.143, 4.916], [6.455, 7.017, 6.319], [6.582, 0.148, 1.597], [12.965, 10.649, 9.727], [12.152, 9.156, 6.381], [4.39, 11.339, 0.255], [7.041, 13.122, 12.335], [4.167, 7.682, 2.566], [9.63, 2.034, 13.661], [9.947, 0.236, 4.431]], "Se": [[3.551, 4.841, 3.738], [10.841, 7.995, 4.415], [0.454, 11.644, 5.255], [3.922, 13.288, 10.853], [3.611, 6.076, 9.974], [10.845, 10.175, 1.399], [1.356, 10.313, 14.252], [8.107, 0.196, 10.268], [0.818, 6.793, 7.505], [0.81, 1.056, 0.503], [10.788, 5.08, 2.628], [3.421, 3.59, 12.976], [4.007, 9.824, 9.089], [11.961, 0.646, 11.445], [12.251, 1.523, 2.887], [8.62, 8.916, 13.112], [11.339, 3.332, 9.162], [1.448, 1.222, 4.404], [0.125, 12.512, 10.644], [0.907, 1.615, 11.171], [7.648, 13.377, 4.77], [8.209, 3.735, 0.616], [3.325, 13.323, 13.131], [7.762, 14.154, 6.986], [0.923, 8.691, 11.085], [4.943, 9.904, 12.518], [4.212, 0.058, 7.532], [12.891, 6.856, 7.748], [8.7, 2.561, 4.201], [11.552, 7.855, 11.34], [3.044, 6.869, 0.277], [9.403, 7.395, 0.323], [4.085, 13.044, 5.608], [5.999, 6.185, 13.229], [14.26, 5.21, 10.975], [6.67, 1.033, 13.54], [10.231, 8.883, 8.082], [3.696, 10.78, 3.443], [6.248, 8.992, 1.601], [6.847, 7.052, 8.901], [13.662, 1.065, 7.831], [7.742, 10.698, 9.949], [9.545, 12.469, 12.83], [3.222, 3.993, 8.974], [9.455, 5.284, 11.591], [6.925, 12.126, 0.732], [11.914, 10.098, 11.987], [8.889, 3.011, 11.315], [12.627, 2.506, 5.028], [3.861, 7.244, 6.106], [0.904, 8.266, 3.198], [4.819, 1.02, 10.467], [12.279, 8.995, 2.806], [0.075, 4.434, 2.271], [0.273, 11.607, 1.461], [9.835, 5.399, 6.438], [9.807, 13.58, 2.055], [3.939, 14.217, 1.735], [6.766, 9.693, 6.353], [5.41, 1.93, 4.432], [13.194, 13.284, 12.403], [11.937, 3.492, 13.776], [0.973, 9.739, 6.584], [13.339, 3.427, 7.891], [11.024, 11.682, 5.212], [6.753, 3.456, 7.541], [1.509, 0.867, 7.874], [10.148, 1.762, 7.91], [5.674, 5.592, 3.078], [13.492, 7.165, 0.022], [11.132, 12.552, 8.914], [3.527, 3.31, 1.924]]}}, "structure_relaxed_by_dft": {"cubic_cell_side_angstrom": 14.583, "positions_angstrom": {"Ge": [[8.516, 5.807, 13.623], [6.596, 8.686, 13.854], [3.613, 0.345, 3.796], [3.283, 2.677, 11.063], [1.318, 2.516, 2.251], [10.41, 13.788, 11.09], [1.291, 6.761, 10.028], [8.887, 3.151, 6.489], [5.623, 1.536, 6.696], [1.143, 8.35, 0.839], [1.224, 10.844, 3.447], [13.831, 7.348, 12.324], [6.393, 9.536, 8.926], [12.476, 3.742, 1.56]], "Sb": [[9.326, 11.347, 7.855], [3.611, 9.925, 6.702], [1.111, 3.423, 13.491], [9.359, 11.305, 3.561], [12.09, 4.778, 4.942], [6.542, 7.241, 6.456], [6.753, 0.191, 1.56], [13.167, 10.752, 9.948], [12.282, 9.069, 6.631], [4.614, 11.586, 0.134], [7.296, 13.39, 12.459], [4.275, 7.829, 2.485], [9.977, 2.265, 13.81], [9.67, 0.039, 4.914]], "Se": [[3.505, 5.011, 3.713], [11.07, 7.857, 4.66], [0.335, 11.63, 5.483], [4.009, 13.548, 10.864], [3.594, 6.257, 10.137], [10.845, 10.159, 1.728], [1.336, 10.605, 14.568], [8.421, 0.228, 10.432], [0.738, 6.779, 7.706], [0.877, 1.246, 0.348], [10.929, 5.127, 2.663], [3.708, 3.715, 13.114], [4.063, 9.962, 9.272], [12.259, 0.622, 11.672], [12.09, 1.546, 2.344], [8.874, 9.189, 13.437], [11.787, 2.984, 8.957], [1.378, 1.092, 4.141], [0.173, 12.637, 10.846], [1.072, 1.893, 11.355], [7.335, 13.363, 5.028], [8.399, 3.933, 0.455], [3.529, 13.497, 13.166], [7.024, 14.189, 7.196], [0.898, 8.773, 11.311], [5.215, 10.145, 12.623], [3.722, 0.085, 7.394], [12.969, 6.749, 7.885], [8.678, 2.381, 4.276], [11.686, 8.028, 11.608], [3.096, 7.163, 0.225], [9.586, 7.485, 0.321], [3.695, 12.932, 5.126], [6.226, 6.438, 13.242], [14.354, 5.316, 11.174], [7.034, 1.105, 13.72], [10.383, 9.055, 8.396], [3.583, 11.255, 3.392], [6.343, 9.172, 1.588], [6.874, 7.201, 9.026], [14.339, 0.753, 7.285], [7.877, 10.779, 10.202], [9.746, 12.654, 13.037], [3.486, 4.146, 9.147], [9.709, 5.416, 11.59], [7.126, 12.326, 0.747], [12.119, 10.265, 12.227], [9.245, 3.104, 11.408], [12.468, 2.084, 4.626], [3.923, 7.379, 6.221], [1.008, 8.45, 3.238], [5.019, 1.074, 10.576], [12.4, 9.053, 3.08], [0.0, 4.509, 2.416], [0.015, 11.709, 1.577], [9.91, 5.259, 6.456], [9.898, 13.667, 2.505], [4.083, 14.555, 1.502], [6.831, 9.884, 6.537], [5.259, 1.943, 4.412], [13.486, 13.442, 12.644], [12.172, 3.881, 13.822], [0.948, 9.659, 6.738], [13.678, 3.027, 7.529], [11.05, 11.672, 5.496], [6.729, 3.485, 7.586], [1.641, 0.302, 8.56], [10.25, 1.632, 7.833], [5.659, 5.714, 3.046], [13.685, 7.362, 0.11], [11.367, 12.711, 9.108], [3.454, 3.513, 1.861]]}}, "run_times": ["melt and quench on a learned NEP in LAMMPS, and an anneal on PET-MAD-S 1.6, 6 runs (100 atoms): 978 to 1,119 s each on 4 vCPUs (AMD EPYC).", "r²SCAN+rVV10 relaxation in VASP, 6 runs (100 atoms): 498 to 1,251 s each on 16 vCPUs (AMD EPYC, Intel Xeon).", "r²SCAN response to a field in VASP, 3 runs (100 atoms): 1,765 to 2,193 s each on 16 vCPUs (AMD EPYC, Intel Xeon).", "r²SCAN+rVV10 force constants in VASP, 3 runs (100 atoms): 577 to 832 s each on 16 vCPUs (Intel Xeon).", "r²SCAN+rVV10 elastic constants in VASP, 6 runs (100 atoms): 738 to 1,362 s each on 16 vCPUs (AMD EPYC, Intel Xeon).", "HSE06 levels in VASP, 4 runs (100 atoms): 181 to 377 s each on 16 vCPUs (AMD EPYC).", "r²SCAN optical spectrum in VASP, 4 runs (100 atoms): 554 to 962 s each on 16 vCPUs (AMD EPYC, Intel Xeon).", "r²SCAN response to a field in VASP, with no result: 103 s on 16 vCPUs (Intel Xeon)."]}